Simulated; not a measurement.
{"formula": "CaCo3", "space_group": "R-3m", "property": "Bader charges", "method": {"name": "r²SCAN, with Bader's analysis of the density", "program": "our DFT code", "known_error": "In our tests on over 100 crystals, our DFT code's and VASP's mean charges of an element differed by 0.01 e in the median, and by about 0.3 e at most, in perchlorates, where our DFT code's match a calculation with all the electrons."}, "notes": ["Sites are numbered by element in the order of the structure's list, and are given only where an element's atoms differ by 0.05 e or more.", "A Bader charge is not an oxidation state: in a salt it's usually smaller, and in an alloy it also counts how the atoms share the space.", "Our own script averages the atoms' charges, and gives any maximum of the density on a bond between two like atoms of a non-metal or metalloid to those atoms.", "Electrons between the atoms, as in an electride, count as an atom's unless the density has a maximum there.", "The remaining notes are on the crystal's structure and ground state.", "r²SCAN puts the magnetic metals Cr, Fe and Co too low in energy beside many of their compounds, so one that has been made can seem unstable, most of all where that element is among its competing phases.", "r²SCAN can give a metal moments that are too large, or that the real one lacks, and can choose the wrong order."], "structure": {"cell": {"a": 5.13, "c": 23.494}, "sites": [["Ca", "3a", 0, 0, 0], ["Ca", "6c", 0, 0, 0.1428], ["Co", "3b", 0, 0, 0.5], ["Co", "6c", 0, 0, 0.3315], ["Co", "18h", 0.1701, 0.8299, 0.2531]], "relaxed_in": "r²SCAN", "starting_structure": "a calculated one from the Open Quantum Materials Database"}, "values": {"mean_charges_e": {"Ca": 1.27, "Co": -0.42}, "charges_of_unlike_sites_e": {"Ca1": 1.34, "Ca2": 1.24, "Co1": -0.62, "Co2": -0.26, "Co3": -0.45}, "mean_basin_volumes_Å3": {"Ca": 12.5, "Co": 15.6}}, "ground_state": {"method": "r²SCAN", "program": "our DFT code", "energy_above_hull_meV_per_atom": 121, "magnetic_order": "ferromagnetic"}, "run_times": {"this_property": ["Our DFT code, r²SCAN single point with Bader charges (12 atoms, 500 k-points, spin-polarised): 41 s on 16 vCPUs (Intel Xeon)."]}}